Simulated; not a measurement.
{"formula": "Ca2Pd2Sb", "space_group": "C2/c", "property": "surface energy and work function", "of": {"face": "(0 0 1)", "terminations": ["half a plane of Sb, with Ca at 0.79 Å beneath it as cut", "half a plane of Sb, with Ca at 0.79 Å beneath it as cut"]}, "method": {"name": "r²SCAN on a slab", "program": "dft", "known_error": "In our r²SCAN tests, work functions were 0.2 eV too low on average and up to 0.7 (37 faces of 16 crystals), and five elements' mean surface energies within 21% of measurement; compounds' are untested."}, "notes": ["The surface stress is rough: in our test on one face of a metal, it went from 0.8 to 1.9 N/m with the mesh and the thickness.", "The cut leaves half of one plane on each side, and a face that ends in a whole plane can have very different values.", "The cut breaks 14.2 Ca–Pd (3.13 to 3.21 Å), 10.7 Ca–Ca (3.61 to 3.73 Å), 10.7 Ca–Sb (3.26 to 3.43 Å) and 7.1 Pd–Sb (2.71 to 2.76 Å) bonds per nm², for the two new faces together.", "The slab's two sides end in the same planes, but their atoms may lie differently, so its energy and stress are their means, and any pair of numbers has one for each.", "The slab is bare and stoichiometric. A learned potential (PET-OMat) chose its cut and starting positions, from which r²SCAN relaxed it, with its middle held. A reconstruction may have been missed, and no other thickness was tried.", "The values leave out spin–orbit coupling."], "values": {"mean_surface_energy_J_per_m2": 0.98, "work_function_eV": [3.45, 3.44], "mean_tensile_surface_stress_averaged_over_directions_N_per_m": 1.0, "outer_atoms_move_out_from_slab_middle_A": [{"Sb": -0.14}, {"Sb": -0.02}]}, "structure": {"cell": {"a": 9.951, "b": 5.66, "c": 8.228, "beta": 103.85}, "sites": [["Ca", "8f", 0.1506, 0.1478, 0.1516], ["Pd", "8f", 0.1309, 0.3744, 0.4918], ["Sb", "4e", 0, 0.6754, 0.25]], "relaxed_in": "r²SCAN", "starting_structure": "a calculated one, made by putting other elements into a structure from the Materials Project or the Crystallography Open Database and relaxing it with the learned potential PET-OMat", "slab": {"atoms": 40, "thickness_A": 16.0, "surface_cell": {"a": 5.72, "b": 9.84, "gamma": 90.7}}}, "ground_state": {"method": "r²SCAN", "program": "dft", "energy_above_hull_meV_per_atom": 34, "magnetic_order": "none"}, "notes_on_the_results": {"notes": ["Another cut of this face gives 1.0 J/m², as the mean of its two sides.", "Another cut of this face gives 0.98 J/m²."]}, "run_times": {"this_property": ["The learned potential PET-OMat, first guess at the structure, which DFT may not use (10 atoms): 8 s on 4 vCPUs (Intel Xeon).", "The learned potential PET-OMat, screening and relaxations of candidate slabs, 3 runs (at most 112 atoms): from 52 s (1 face) to 3.5 min (15 faces) on 16 vCPUs (AMD EPYC), summing to 5.5 min.", "r²SCAN relaxation in a fixed cell, 6 runs (cell with vacuum): from 41 s (30 atoms, 35 k-points, 5 steps) to 3.6 min (40 atoms, 28 k-points, 5 steps) on 16 vCPUs, summing to 11 min.", "r²SCAN single point, 3 runs: from 3.7 min (10 atoms, 980 k-points) to 4.9 min (30 atoms, 70 k-points, cell with vacuum) on 4 vCPUs (Intel Xeon), summing to 12 min.", "r²SCAN single point, 8 runs: from 28 s (10 atoms, 960 k-points) to 3.8 min (20 atoms, 540 k-points) on 16 vCPUs, summing to 17 min.", "Together these used 9.9 vCPU-hours.", "These runs were for 6 cuts of its faces together."]}}